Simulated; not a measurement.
{"material": "amorphous SiO₂/largely crystalline HfO₂ with an oxide layer of 75% Mg and 25% Pr", "family": "dipole layers between amorphous silica and largely crystalline hafnia", "design": {"dopant": "Mg", "codopant": "Pr", "share": 25}, "added_cations_1e14_per_cm2": {"Mg": 5.44, "Pr": 1.81}, "method": "Learned potentials made this structure. NEP89 quenched the two films, and PET-MAD relaxed them, and then, with every mass set to 25 u, melted the middle of the stack at 5000 K, held it at 3200 K for 4.5 ps, cooled it to 1400 K in 9 ps and then to 100 K, and relaxed it. r²SCAN in our DFT code at 500 eV (PAW, Γ point, dipole correction) then relaxed it for up to 12 steps, towards 0.12 eV/Å. Atoms tagged 0 stayed where the potentials put them, and those tagged 2 moved as one body. The undoped stacks' and crystalline oxides' values were calculated beforehand in our DFT code, with the same PAW files. A threshold shift is the vacuum step of a blank, which is the same stack with a layer of HfO₂, less this stack's. The learned potential is poor for open 4f shells, so it melted La in place of Pr, and only the DFT relaxation tells the two apart. There Pr is trivalent, with its 4f electrons held in the core, so their levels are left out of the gap.", "check_against_measurements": "This method missed its check: for six elements, differences between mean shifts were 0.32 V off, where 0.25 was allowed and predicting no change gives 0.44. That supports a large change's direction, and not its size. The other quantities are unchecked. No measured shift was compared for Pr.", "limits": "There is no silicon channel, gate metal or fixed charge, and the layer was put at the interface by hand. The potentials have no explicit long-range electrostatics. PET-MAD's energies favour large dipoles more than r²SCAN's do, so it probably exaggerates differences between layers. The slab's free faces can set its gap. The melt's height is fixed by an assumed volume for each oxide, which the added thickness mostly repeats.", "note": "This is one small glass. Its step scatters from glass to glass by 0.6 to 1.2 V, depending on the layer, so only the mean of many is a prediction. A state's shares are as our DFT code divides it among the atoms, and another division would give other shares.", "caution": "Some of these results are doubtful; see the notes after them.", "zero_of_the_shifts": "The blank only adds HfO₂ to HfO₂, which should shift nothing, yet its vacuum step lies 0.26 ± 0.05 V from that of the stack with no layer, for an unknown cause. So the zero of these shifts is unsure by about that much, and those from the blank were mostly more negative than the measured ones.", "threshold_shift_of_all_cells_V": {"mean": -0.412, "standard_error": 0.072, "cells": 128, "mean_from_the_stack_with_no_layer": -0.147}, "r2SCAN": {"vacuum_step_hafnia_less_silica_eV": -2.253, "slab_gap_eV": 3.237, "highest_filled_state_shares": {"O": 0.93, "Si": 0.04, "Hf": 0.0, "Mg": 0.03, "Pr": 0.0}, "lowest_empty_state_shares": {"O": 0.42, "Si": 0.0, "Hf": 0.57, "Mg": 0.0, "Pr": 0.01}, "threshold_shift_V": 0.733, "largest_force_left_eV_per_angstrom": 0.589, "dopants": {"Mg": {"effective_coordination_number": 4.01, "oxygen_bond_angstrom": 2.002, "share_of_its_oxygens_on_Si": 0.67, "share_of_its_oxygens_on_Hf": 0.48}, "Pr": {"effective_coordination_number": 5.34, "oxygen_bond_angstrom": 2.407, "share_of_its_oxygens_on_Si": 0.58, "share_of_its_oxygens_on_Hf": 0.33}}, "Si_O_Si_bridges": 40, "oxygens_on_one_Si": 17, "O_O_bonds": 0}, "structure_from_the_learned_potentials": {"cell_angstrom": [10.5, 10.5, 29.0], "elements": "O Si O Si O O O Si O O Si Si O O Si Si O Si O Si O O O O O O Si O O Si Si O Si O O O O O O O O O Si O Si Si Si Si O O O O O O O O Si Si O O O O Si Si O O Si O O O O Si O O Hf O Hf O O O O O O O Hf Hf O Hf O O O O O O O O O O O Hf O Hf O O O Hf Hf O Hf O Hf O O O O Hf O O O O O Hf Hf Hf O Hf O Hf O O O O O Hf Hf O Hf Hf Hf O Hf O Hf O O Mg O Mg Pr O Mg O O Mg O O Mg O O Pr Mg", "tags": "10011010111001110001011000111001110010000001100101111000100010110011111012112111111111122212211122222221211122212221212122211111222121122221112211111111111111111", "positions_angstrom": [[7.281, 10.371, 10.93], [8.084, 5.656, 6.866], [2.458, 1.23, 8.062], [1.048, 1.222, 12.131], [4.131, 6.095, 10.166], [4.621, 7.228, 5.771], [2.51, 3.21, 10.066], [8.967, 0.831, 7.45], [4.815, 6.782, 12.555], [5.888, 8.203, 10.728], [2.266, 3.653, 11.573], [7.81, 8.662, 7.067], [7.625, 8.585, 8.7], [9.402, 4.199, 10.268], [4.688, 5.52, 11.532], [6.719, 9.338, 9.872], [8.011, 5.58, 8.494], [2.859, 3.557, 6.033], [8.404, 7.239, 6.539], [8.907, 6.282, 12.775], [5.014, 1.647, 7.508], [6.37, 8.888, 13.313], [9.156, 4.637, 12.972], [6.356, 9.006, 6.435], [0.539, 3.223, 8.23], [4.599, 8.04, 8.234], [6.34, 3.001, 11.264], [7.89, 2.847, 11.807], [8.594, 6.467, 11.162], [5.016, 5.669, 6.185], [3.93, 6.607, 8.66], [9.868, 9.625, 11.206], [1.246, 7.392, 9.562], [3.563, 4.484, 12.159], [9.648, 1.973, 6.501], [4.716, 5.544, 7.763], [2.322, 2.263, 12.457], [10.43, 6.488, 9.218], [6.643, 5.344, 6.101], [5.637, 10.237, 9.024], [2.336, 6.854, 8.418], [2.965, 3.714, 7.644], [6.07, 1.26, 8.655], [1.258, 10.435, 13.131], [5.28, 8.324, 12.207], [10.417, 3.417, 6.712], [4.815, 8.59, 6.705], [1.815, 4.947, 15.857], [9.85, 0.458, 8.744], [0.943, 4.475, 11.886], [6.866, 1.128, 14.363], [10.224, 2.178, 12.277], [1.614, 7.29, 11.159], [3.967, 4.629, 5.438], [7.546, 1.38, 8.008], [0.984, 8.976, 9.31], [9.67, 1.396, 16.909], [3.644, 0.997, 6.92], [3.87, 9.921, 6.49], [9.304, 4.615, 6.481], [6.021, 4.619, 11.377], [1.226, 3.705, 5.729], [9.09, 5.728, 9.748], [9.486, 3.551, 11.751], [8.76, 9.914, 6.662], [3.258, 1.998, 5.673], [0.116, 10.194, 9.933], [10.237, 7.113, 13.25], [6.013, 2.406, 9.817], [3.762, 9.12, 15.888], [0.398, 0.495, 16.325], [2.073, 2.758, 8.596], [6.308, 9.52, 16.532], [3.2, 9.045, 21.74], [10.217, 3.628, 19.4], [8.328, 7.794, 19.874], [1.448, 7.93, 22.026], [1.57, 7.688, 19.9], [10.0, 8.249, 18.016], [10.332, 2.53, 17.845], [8.84, 5.285, 19.172], [7.74, 6.568, 13.857], [4.902, 7.477, 19.824], [3.397, 7.481, 17.744], [3.183, 1.536, 19.406], [4.862, 8.962, 17.93], [2.118, 8.115, 14.227], [10.199, 0.018, 23.129], [8.447, 4.115, 23.555], [4.946, 4.114, 23.562], [5.197, 3.576, 15.249], [8.45, 1.309, 23.504], [1.45, 9.369, 23.552], [6.494, 10.001, 19.044], [1.145, 3.55, 15.692], [1.09, 5.264, 19.216], [10.198, 9.045, 21.739], [8.447, 9.367, 23.555], [4.948, 6.558, 23.505], [3.2, 5.265, 23.131], [10.195, 1.268, 21.544], [3.2, 0.014, 23.131], [1.445, 6.559, 23.498], [3.243, 2.402, 17.598], [1.444, 1.31, 23.501], [4.769, 3.637, 17.171], [10.195, 6.84, 19.403], [3.187, 5.054, 16.855], [6.698, 0.016, 23.131], [3.201, 3.795, 21.74], [8.447, 2.679, 22.029], [8.686, 2.126, 15.881], [6.694, 3.796, 21.741], [3.2, 1.268, 21.549], [4.949, 9.366, 23.558], [2.97, 6.416, 19.356], [6.693, 6.519, 21.549], [3.635, 10.273, 18.733], [6.696, 9.047, 21.739], [1.471, 2.581, 19.947], [10.198, 6.517, 21.544], [8.447, 7.93, 22.028], [6.697, 5.264, 23.133], [8.038, 8.938, 17.991], [8.5, 8.477, 15.957], [6.825, 1.462, 19.328], [6.662, 7.422, 17.854], [3.107, 9.926, 14.107], [1.451, 4.117, 23.554], [3.2, 6.518, 21.547], [4.952, 1.309, 23.507], [6.235, 2.174, 17.543], [8.45, 6.556, 23.499], [6.796, 7.949, 15.022], [6.696, 6.233, 19.418], [10.199, 3.793, 21.74], [4.948, 7.928, 22.03], [1.45, 2.679, 22.027], [10.199, 5.265, 23.128], [8.43, 2.606, 19.901], [3.357, 7.067, 15.685], [3.214, 1.252, 14.808], [4.947, 2.678, 22.031], [6.697, 1.27, 21.547], [5.501, 2.239, 12.419], [7.014, 0.852, 16.225], [5.409, 4.934, 18.653], [0.584, 8.642, 12.251], [7.414, 3.246, 14.355], [1.103, 6.364, 16.338], [6.685, 0.404, 12.636], [4.98, 2.292, 19.89], [8.554, 0.472, 17.777], [1.527, 6.15, 12.848], [5.271, 6.815, 15.466], [1.182, 0.814, 10.573], [1.91, 1.859, 16.154], [4.134, 9.448, 12.468], [2.522, 5.511, 14.465], [0.23, 8.451, 15.787], [4.101, 2.671, 13.776]]}, "structure_after_r2SCAN": {"cell_angstrom": [10.5, 10.5, 29.0], "elements": "O Si O Si O O O Si O O Si Si O O Si Si O Si O Si O O O O O O Si O O Si Si O Si O O O O O O O O O Si O Si Si Si Si O O O O O O O O Si Si O O O O Si Si O O Si O O O O Si O O Hf O Hf O O O O O O O Hf Hf O Hf O O O O O O O O O O O Hf O Hf O O O Hf Hf O Hf O Hf O O O O Hf O O O O O Hf Hf Hf O Hf O Hf O O O O O Hf Hf O Hf Hf Hf O Hf O Hf O O Mg O Mg Pr O Mg O O Mg O O Mg O O Pr Mg", "tags": "10011010111001110001011000111001110010000001100101111000100010110011111012112111111111122212211122222221211122212221212122211111222121122221112211111111111111111", "positions_angstrom": [[7.199, 10.331, 10.978], [8.084, 5.656, 6.866], [2.458, 1.23, 8.062], [1.051, 1.112, 12.124], [4.088, 6.11, 10.165], [4.621, 7.228, 5.771], [2.534, 3.151, 10.075], [8.967, 0.831, 7.45], [4.792, 6.728, 12.552], [5.936, 8.106, 10.678], [2.274, 3.542, 11.593], [7.81, 8.662, 7.067], [7.625, 8.585, 8.7], [9.424, 4.149, 10.248], [4.631, 5.478, 11.504], [6.713, 9.317, 9.861], [8.011, 5.58, 8.494], [2.859, 3.557, 6.033], [8.404, 7.239, 6.539], [8.832, 6.097, 12.784], [5.014, 1.647, 7.508], [6.449, 8.668, 13.318], [9.214, 4.502, 13.019], [6.356, 9.006, 6.435], [0.539, 3.223, 8.23], [4.599, 8.04, 8.234], [6.384, 3.038, 11.186], [7.905, 2.868, 11.783], [8.586, 6.356, 11.178], [5.016, 5.669, 6.185], [3.93, 6.607, 8.66], [9.797, 9.601, 11.15], [1.242, 7.388, 9.547], [3.449, 4.537, 12.137], [9.648, 1.973, 6.501], [4.716, 5.544, 7.763], [2.338, 2.148, 12.466], [10.43, 6.488, 9.218], [6.643, 5.344, 6.101], [5.637, 10.237, 9.024], [2.336, 6.854, 8.418], [2.965, 3.714, 7.644], [6.07, 1.26, 8.655], [1.266, 10.262, 13.035], [5.385, 8.204, 12.173], [10.417, 3.417, 6.712], [4.815, 8.59, 6.705], [1.566, 4.663, 15.881], [9.85, 0.458, 8.744], [0.874, 4.287, 11.861], [6.112, 1.002, 14.303], [10.213, 2.047, 12.277], [1.548, 7.231, 11.156], [3.967, 4.629, 5.438], [7.546, 1.38, 8.008], [0.984, 8.976, 9.31], [9.447, 0.93, 16.606], [3.644, 0.997, 6.92], [3.87, 9.921, 6.49], [9.304, 4.615, 6.481], [5.988, 4.631, 11.319], [1.226, 3.705, 5.729], [9.107, 5.679, 9.738], [9.633, 3.507, 11.746], [8.76, 9.914, 6.662], [3.258, 1.998, 5.673], [0.1, 10.181, 9.918], [10.1, 7.018, 13.284], [6.022, 2.449, 9.758], [3.835, 8.731, 15.657], [0.241, 0.063, 16.131], [2.073, 2.758, 8.596], [6.227, 9.13, 16.4], [3.094, 8.491, 21.43], [10.091, 3.144, 19.102], [8.241, 7.277, 19.589], [1.342, 7.376, 21.716], [1.476, 7.123, 19.594], [9.926, 7.963, 17.858], [10.014, 2.174, 17.46], [8.685, 4.809, 18.859], [7.586, 6.198, 13.799], [4.834, 7.063, 19.517], [3.255, 7.15, 17.523], [3.053, 1.057, 19.134], [4.799, 8.514, 17.803], [2.042, 7.848, 14.099], [10.093, -0.537, 22.818], [8.341, 3.561, 23.244], [4.84, 3.56, 23.252], [5.108, 3.42, 15.19], [8.344, 0.755, 23.193], [1.344, 8.815, 23.242], [6.387, 9.523, 18.876], [1.0, 3.242, 15.596], [0.974, 4.703, 18.982], [10.092, 8.491, 21.429], [8.341, 8.813, 23.244], [4.842, 6.004, 23.195], [3.094, 4.711, 22.82], [10.089, 0.714, 21.234], [3.094, -0.54, 22.821], [1.339, 6.005, 23.187], [3.094, 2.012, 17.385], [1.338, 0.756, 23.191], [4.634, 3.239, 17.058], [10.15, 6.345, 19.02], [2.964, 4.731, 16.882], [6.592, -0.539, 22.821], [3.095, 3.241, 21.43], [8.341, 2.125, 21.718], [8.472, 1.443, 15.432], [6.588, 3.242, 21.431], [3.094, 0.714, 21.238], [4.843, 8.812, 23.248], [2.922, 5.862, 18.985], [6.587, 5.965, 21.239], [3.507, 9.822, 18.446], [6.59, 8.492, 21.428], [1.293, 2.01, 19.622], [10.092, 5.963, 21.234], [8.341, 7.376, 21.718], [6.591, 4.71, 22.822], [7.966, 8.528, 17.796], [8.403, 8.121, 15.78], [6.732, 0.987, 19.053], [6.645, 6.941, 17.549], [3.082, 9.633, 14.004], [1.345, 3.563, 23.244], [3.094, 5.964, 21.237], [4.846, 0.755, 23.197], [6.122, 1.811, 17.319], [8.344, 6.002, 23.188], [6.65, 7.56, 14.966], [6.676, 5.754, 19.125], [10.093, 3.239, 21.429], [4.842, 7.374, 21.719], [1.344, 2.125, 21.717], [10.093, 4.711, 22.817], [8.314, 2.114, 19.626], [3.329, 6.728, 15.523], [3.085, 0.899, 14.776], [4.841, 2.124, 21.721], [6.591, 0.716, 21.237], [5.512, 2.285, 12.314], [6.738, 0.462, 15.962], [5.156, 4.565, 18.525], [0.423, 8.531, 12.193], [7.271, 3.015, 14.201], [0.722, 5.948, 16.484], [6.292, 0.295, 12.54], [4.859, 1.815, 19.597], [8.374, 0.086, 17.582], [1.456, 6.046, 12.804], [5.175, 6.304, 15.358], [1.187, 0.77, 10.556], [1.695, 1.526, 15.988], [4.303, 9.416, 12.431], [2.233, 5.295, 14.498], [0.116, 8.068, 15.617], [4.27, 2.155, 13.866]]}, "notes_on_the_results": {"known_limit": "Where our DFT code holds a lanthanide's 4f shell in the core, it uses pslibrary's PAW files with an added f projector. That projector was set by agreement with VASP, so a repeat in VASP isn't wholly independent. "}, "run_times": ["melt and quench of 2 cells with the learned potential PET-MAD, 64 runs (161 atoms): 2,188 to 4,863 s each on 4 vCPUs (AMD EPYC, Intel Xeon).", "r²SCAN relaxation in our DFT code, 128 runs (161 atoms): 121 to 919 s each on 16 vCPUs (AMD EPYC, Intel Xeon).", "HSE06 single point in our DFT code, 4 runs (161 atoms): 596 to 662 s each on 16 vCPUs (AMD EPYC)."]}